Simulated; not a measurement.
{"formula": "Hf3ZrNb8", "space_group": "R3m", "property": "magnetic moments under pressure", "method": {"name": "r²SCAN, from cells of slightly less and more volume with the shape and atoms relaxed, at 0 K", "program": "dft", "known_error": "In our tests of r²SCAN on three strongly magnetic metals, the net moment's fall with pressure was within 12% of the measured one in two of them, but three times too small in YFe₂, and in 29 crystals whose d ln m/d ln V was 1 or more, another meta-GGA found no magnetic order in half, and typically differed by a factor of two in the rest."}, "notes": ["The values leave out spin–orbit coupling."], "caution": "The crystal's structure or ground state is in some doubt; see the notes after the results.", "values": {"log_moment_slope_with_log_volume": null, "hydrostatic_bulk_modulus_GPa": 147}, "structure": {"cell": {"a": 5.526, "c": 27.078}, "sites": [["Hf", "3a", 0, 0, 0], ["Hf", "3a", 0, 0, 0.1247], ["Hf", "3a", 0, 0, 0.4994], ["Zr", "3a", 0, 0, 0.6246], ["Nb", "3a", 0, 0, 0.3124], ["Nb", "3a", 0, 0, 0.812], ["Nb", "9b", 0.1665, 0.8335, 0.3959], ["Nb", "9b", 0.1668, 0.8332, 0.895]], "relaxed_in": "r²SCAN", "starting_structure": "a calculated one from the Alexandria database"}, "ground_state": {"method": "r²SCAN", "program": "dft", "energy_above_hull_meV_per_atom": 59, "magnetic_order": "ferromagnetic", "kind_of_order_is_decided_in_this_method": false}, "notes_on_the_results": {"notes": ["With 2% less and more volume (steps of 0.02 in ln V), and the shape and atoms relaxed, in the same magnetic order, the pressure changes by +3.05 and −2.82 GPa, which is a bulk modulus of 147 GPa. Each 1% of volume changes a by 0.33% and c by 0.35%.", "The remaining notes are on the crystal's structure and ground state.", "The magnetic order is undecided, since the lowest states are too close to rank with confidence. DFT often gives a metal weak moments that the real one lacks, so this one's may not be real.", "The moments vanish in a run with spin–orbit coupling, so the magnetic order that is given may exist only without it.", "The run with spin–orbit coupling was repeated from larger moments and by direct minimisation, which found no state that keeps the moments. No other order of spins was started. On the same coarse k-mesh, a run without the coupling has 61% of the ground state's largest moment, so these runs can't show what the coupling does to the ground state's own moments. The first runs, with the coupling and without it, were on the DFT code, and the repeats on 0.2.0."]}, "run_times": {"this_property": ["r²SCAN relaxation in a fixed cell, 7 runs (12 atoms, 392 k-points, spin-polarised): from 62 s (2 steps) to 3.4 min (3 steps) on 16 vCPUs (Intel Xeon), summing to 16 min."]}}